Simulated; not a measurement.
{"formula": "Ca3Ir2Ga2", "space_group": "Pbcm", "property": "plasma frequency and Fermi velocity", "method": {"name": "r²SCAN", "program": "The DFT code and BoltzTraP2 26.3.1", "known_error": "In our tests on 28 metals, its plasma frequencies missed the measured ones by 13% in the median and were mostly too high, most of all in the magnets Fe and FeSn, at 1.7 and 2.6 times the measured."}, "notes": ["BoltzTraP2 interpolated the bands from 2891 irreducible k-points. The sums over the Fermi surface are at 300 K, without spin–orbit coupling. The plasma frequency is Drude's, unscreened. All electrons are taken to have one mean free path λ, which isn't calculated. Correlations that make electrons heavier are left out."], "values": {"plasma_frequency_eV": 1.94, "rms_fermi_velocity_1e5_m_per_s": 2.88, "resistivity_times_mean_free_path_1e-16_ohm_m2": 40.9, "lowest_plasma_frequency_eV": 1.57, "highest_plasma_frequency_eV": 2.34, "resistivity_times_mean_free_path_along_best_axis_1e-16_ohm_m2": 29.3, "resistivity_times_mean_free_path_along_worst_axis_1e-16_ohm_m2": 56.9}, "structure": {"cell": {"a": 5.756, "b": 7.775, "c": 13.787}, "sites": [["Ca", "4d", 0.1279, 0.2413, 0.25], ["Ca", "8e", 0.3591, 0.6068, 0.5963], ["Ir", "8e", 0.1436, 0.5262, 0.0926], ["Ga", "4c", 0.0959, 0.25, 0], ["Ga", "4d", 0.3364, 0.5856, 0.25]], "relaxed_in": "r²SCAN", "starting_structure": "a calculated one from the Alexandria database"}, "ground_state": {"method": "r²SCAN", "program": "dft", "energy_above_hull_meV_per_atom": 0, "magnetic_order": "none"}, "notes_on_the_results": {"notes": ["The plasma frequency is 2.34 eV along c, 1.83 along b and 1.57 along a, with a root mean square of 1.94. On their own k-mesh, these sums have 0.38 states per eV and atom at the Fermi level.", "The resistivity times λ is 29.3 × 10⁻¹⁶ Ω m² along c, 46.1 along b and 56.9 along a, with a harmonic mean of 40.9."]}, "run_times": {"this_property": ["r²SCAN single point with band energies, 15 runs (28 atoms, 105 k-points): from 45 s (bands at 30 k-points) to 5.8 min (bands at 320 k-points) on 16 vCPUs, summing to 44 min.", "BoltzTraP2, band interpolation and Boltzmann transport, 6 runs (28 atoms, 11 bands): from 3 s (30 irreducible k-points) to 68 s (2,891 irreducible k-points) on 4 vCPUs (AMD EPYC), summing to 89 s.", "Together these used 12 vCPU-hours."]}}